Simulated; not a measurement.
{"formula": "Ba2AuPaTe5", "space_group": "Cmc2_1", "property": "electric field gradients and quadrupole couplings", "method": {"name": "r²SCAN+rVV10", "program": "dft", "known_error": "These runs use's own PAW data, which differ from the ground state's."}, "notes": ["The gradients are for atoms at rest. Vzz is the tensor's principal value of largest size. A coupling is the size of eQVzz/h, for the isotope's tabulated quadrupole moment Q (Stone, IAEA, INDC(NDS)-0833, 2021). A site's number counts its element's sites in the structure's order.", "Spin–orbit coupling is left out, which can move the gradients at and beside Au, Pa and Te. In our tests it moved some heavy elements' by next to nothing, and Bi's in Bi₂Se₃ by over half.", "The remaining notes are on the crystal's structure and ground state.", "Few compounds of Pa have been made, so a missing competing phase is likelier than usual.", "The ground state's band edges weren't searched for again with spin–orbit coupling, so its gap with that may be too wide. The ground state's two gaps alone don't show whether spin–orbit coupling has inverted the bands.", "Without spin–orbit coupling, a narrow gap in r²SCAN+rVV10 of a compound of Sb, Te, Hg or Tl can be too wide as well as too narrow.", "With spin–orbit coupling a gap in r²SCAN+rVV10 is usually too narrow, unless the bands are inverted, so it needn't be nearer the real one than the gap without."], "values": {"sites": {"Ba1": {"Vzz_1e21_V_per_m2": 7.51, "asymmetry": 0.01, "isotope": "137Ba", "quadrupole_coupling_size_MHz": 42.8, "highest_NQR_line_MHz": 21.4}, "Ba2": {"Vzz_1e21_V_per_m2": 5.89, "asymmetry": 0.41, "isotope": "137Ba", "quadrupole_coupling_size_MHz": 33.6, "highest_NQR_line_MHz": 17.3}, "Au": {"Vzz_1e21_V_per_m2": 14.1, "asymmetry": 0.59, "Vzz_axis": "towards a neighbouring Te", "isotope": "197Au", "quadrupole_coupling_size_MHz": 187, "highest_NQR_line_MHz": 98.8}, "Pa": {"Vzz_1e21_V_per_m2": null}, "Te1": {"Vzz_1e21_V_per_m2": -30.6, "asymmetry": 0.46}, "Te2": {"Vzz_1e21_V_per_m2": 16.0, "asymmetry": 0.32}, "Te3": {"Vzz_1e21_V_per_m2": -5.23, "asymmetry": 0.56}, "Te4": {"Vzz_1e21_V_per_m2": -3.62, "asymmetry": 0.36}, "Te5": {"Vzz_1e21_V_per_m2": 31.1, "asymmetry": 0.2}}}, "structure": {"cell": {"a": 4.534, "b": 19.788, "c": 13.886}, "sites": [["Ba", "4a", 0, 0.1101, 0], ["Ba", "4a", 0, 0.1202, 0.3636], ["Au", "4a", 0, 0.4267, 0.0929], ["Pa", "4a", 0, 0.1906, 0.6824], ["Te", "4a", 0, 0.0429, 0.6985], ["Te", "4a", 0, 0.2935, 0.0333], ["Te", "4a", 0, 0.3034, 0.3304], ["Te", "4a", 0, 0.3428, 0.6808], ["Te", "4a", 0, 0.4982, 0.9227]], "relaxed_in": "r²SCAN+rVV10", "starting_structure": "a calculated one from the Alexandria database"}, "ground_state": {"method": "r²SCAN+rVV10", "program": "dft", "energy_above_hull_meV_per_atom": 0, "magnetic_order": "none"}, "notes_on_the_results": {"notes": ["In 10²¹ V/m², Vzz comes out as −26.0 (asymmetry 0.74) at Pa. That isn't given as a value, since the f shell may be partly filled, and this calculation can't be relied on for which of its orbitals are filled.", "By Löwdin's projections in the DFT code, Au's d orbitals hold 9.69 electrons, and dxy + dx²−y² − (dxz + dyz)/2 − dz² is +0.01, with z along the axis of Vzz. These counts move charge from anions to cations, so they compare only between sites with like neighbours, and to about 0.03 electron. A positive imbalance makes Vzz more positive, but uneven p orbitals, which aren't counted, often outweigh it.", "The gradient at Au is less sure than the known error says. Those of linear gold(I) were 11 to 38% too small, and those of square-planar gold(III) up to 1.9 mm/s off, most of all where the measured one is near zero."]}, "run_times": {"this_property": ["r²SCAN+rVV10 single point with electric field gradients (18 atoms, 81 k-points): 3.5 min on 4 vCPUs (Intel Xeon).", "r²SCAN+rVV10 single point (18 atoms, 81 k-points): 1.7 min on 16 vCPUs (Intel Xeon).", "Together these used 41 vCPU-minutes."]}}